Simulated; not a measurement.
{"material": "amorphous SiO₂/largely crystalline HfO₂ with an oxide layer of 75% W and 25% Na", "family": "dipole layers between amorphous silica and largely crystalline hafnia", "design": {"dopant": "W", "codopant": "Na", "share": 25}, "added_cations_1e14_per_cm2": {"Na": 1.81, "W": 5.44}, "method": "Learned potentials made this structure. NEP89 quenched the two films, and PET-MAD relaxed them, and then, with every mass set to 25 u, melted the middle of the stack at 5000 K, held it at 3200 K for 4.5 ps, cooled it to 1400 K in 9 ps and then to 100 K, and relaxed it. r²SCAN at 500 eV (PAW, Γ point, dipole correction) then relaxed it for up to 12 steps, towards 0.12 eV/Å. Atoms tagged 0 stayed where the potentials put them, and those tagged 2 moved as one body. The undoped stacks' and crystalline oxides' values were calculated beforehand in the DFT code, with the same PAW files. A threshold shift is the vacuum step of a blank, which is the same stack with a layer of HfO₂, less this stack's.", "check_against_measurements": "This method missed its check: for six elements, differences between mean shifts were 0.32 V off, where 0.25 was allowed and predicting no change gives 0.44. That supports a large change's direction, and not its size. The other quantities are unchecked. No measured shift was compared for Na. No measured shift was compared for W.", "limits": "There is no silicon channel, gate metal or fixed charge, and the layer was put at the interface by hand. The potentials have no explicit long-range electrostatics. PET-MAD's energies favour large dipoles more than r²SCAN's do, so it probably exaggerates differences between layers. The slab's free faces can set its gap. The melt's height is fixed by an assumed volume for each oxide, which the added thickness mostly repeats.", "note": "This is one small glass. Its step scatters from glass to glass by 0.6 to 1.2 V, depending on the layer, so only the mean of many is a prediction. A state's shares are as the DFT code divides it among the atoms, and another division would give other shares.", "zero_of_the_shifts": "The blank only adds HfO₂ to HfO₂, which should shift nothing, yet its vacuum step lies 0.26 ± 0.05 V from that of the stack with no layer, for an unknown cause. So the zero of these shifts is unsure by about that much, and those from the blank were mostly more negative than the measured ones.", "threshold_shift_of_all_cells_V": {"mean": -0.614, "standard_error": 0.08, "cells": 126, "mean_from_the_stack_with_no_layer": -0.355}, "r2SCAN": {"vacuum_step_hafnia_less_silica_eV": -0.496, "slab_gap_eV": 3.234, "highest_filled_state_shares": {"O": 0.94, "Si": 0.0, "Hf": 0.06, "W": 0.0, "Na": 0.0}, "lowest_empty_state_shares": {"O": 0.38, "Si": 0.0, "Hf": 0.07, "W": 0.55, "Na": 0.0}, "threshold_shift_V": -0.278, "largest_force_left_eV_per_angstrom": 0.217, "dopants": {"Na": {"effective_coordination_number": 4.17, "oxygen_bond_angstrom": 2.38, "share_of_its_oxygens_on_Si": 0.33, "share_of_its_oxygens_on_Hf": 0.11}, "W": {"effective_coordination_number": 4.16, "oxygen_bond_angstrom": 1.804, "share_of_its_oxygens_on_Si": 0.0, "share_of_its_oxygens_on_Hf": 0.62}}, "Si_O_Si_bridges": 48, "oxygens_on_one_Si": 0, "O_O_bonds": 0}, "structure_from_the_learned_potentials": {"cell_angstrom": [10.5, 10.5, 30.0], "elements": "O O O O O O Si O O O O Si O Si O O O O O O Si Si O O O Si O O Si Si O O Si O O O Si Si O O O Si O Si O Si O O O O O Si Si Si O O Si Si O Si O Si O Si O O O Si O O O Si O O O Hf O O O Hf Hf Hf O O O Hf Hf O O O O O O O O O O O Hf O O Hf O Hf O Hf O O Hf Hf O O Hf O O Hf Hf Hf O O O O O Hf Hf Hf O O O O O O Hf O O O Hf Hf O O Hf Hf O O O O O O W O O Na W O O O O O O O W W W O O O Na O W O O", "tags": "100011010110110101000100011010111101001101001011100110001101101100100010121122221211212212122221111112212112212121122112222121111212211211122212111111111111111111111111111", "positions_angstrom": [[0.16, 5.561, 12.453], [0.661, 9.747, 8.086], [6.392, 0.08, 5.822], [7.056, 6.276, 7.711], [9.298, 1.111, 11.672], [6.564, 4.428, 9.549], [3.548, 4.322, 8.333], [1.196, 0.292, 12.491], [1.014, 5.761, 5.464], [1.785, 9.192, 10.488], [6.164, 3.923, 17.082], [2.032, 4.522, 5.762], [4.014, 6.852, 11.575], [6.58, 9.389, 9.861], [0.21, 8.219, 5.968], [8.649, 2.087, 9.361], [8.786, 9.761, 6.811], [3.622, 5.374, 9.535], [6.623, 9.384, 8.236], [3.448, 2.837, 8.981], [7.683, 5.137, 8.642], [4.661, 8.317, 11.814], [4.848, 4.446, 7.364], [6.923, 8.059, 5.886], [3.56, 4.6, 5.111], [10.338, 6.047, 9.424], [5.025, 4.357, 11.63], [0.083, 6.417, 7.875], [1.561, 10.275, 9.324], [8.781, 2.547, 7.836], [7.483, 8.15, 10.436], [2.552, 4.688, 11.901], [1.884, 9.334, 12.101], [3.456, 9.186, 12.505], [0.452, 0.403, 5.708], [0.669, 2.917, 11.942], [10.4, 6.648, 6.265], [6.131, 1.59, 6.389], [0.689, 4.761, 9.987], [8.854, 7.542, 12.562], [1.228, 3.154, 5.314], [0.98, 4.458, 11.573], [7.602, 1.926, 6.948], [0.953, 1.858, 6.274], [0.088, 7.244, 10.483], [5.069, 4.354, 5.757], [8.777, 5.733, 9.649], [5.082, 9.079, 10.432], [7.348, 2.919, 11.478], [2.431, 1.623, 6.884], [10.278, 2.245, 7.329], [0.394, 1.374, 11.535], [8.028, 1.601, 10.772], [3.51, 1.493, 8.076], [5.62, 2.829, 5.437], [5.017, 1.381, 7.542], [7.395, 7.332, 11.862], [6.59, 4.329, 11.178], [8.871, 6.285, 5.778], [3.818, 5.329, 11.133], [0.86, 1.079, 10.008], [7.275, 6.494, 6.12], [7.192, 5.718, 11.757], [10.36, 7.132, 12.099], [2.263, 4.556, 7.374], [8.531, 4.134, 7.704], [7.054, 0.34, 10.465], [10.399, 9.663, 6.641], [6.222, 5.468, 5.365], [3.064, 0.186, 8.885], [0.9, 8.204, 12.763], [7.186, 9.444, 6.701], [7.324, 0.793, 21.206], [3.993, 10.239, 24.877], [9.236, 6.941, 18.594], [9.024, 0.133, 20.221], [9.229, 2.592, 22.876], [7.489, 7.799, 24.832], [7.495, 10.241, 24.88], [5.74, 3.84, 24.46], [4.393, 4.196, 17.962], [7.492, 1.181, 23.355], [0.636, 3.682, 16.499], [2.869, 3.225, 19.794], [3.99, 2.546, 24.827], [7.324, 2.852, 18.667], [3.995, 6.426, 23.354], [9.242, 0.062, 23.066], [9.526, 8.343, 15.981], [3.99, 4.989, 24.885], [9.214, 5.21, 15.476], [2.235, 2.586, 22.874], [0.495, 4.986, 24.889], [9.237, 7.84, 22.874], [5.744, 0.063, 23.062], [4.001, 5.452, 16.132], [9.075, 1.919, 19.21], [3.954, 0.806, 18.363], [1.863, 5.242, 20.357], [7.5, 6.308, 21.265], [4.04, 5.908, 21.161], [5.745, 9.091, 24.452], [5.738, 2.589, 22.872], [10.169, 5.281, 17.415], [7.49, 4.99, 24.889], [9.748, 3.147, 20.806], [1.292, 1.065, 15.517], [0.485, 2.544, 24.83], [9.239, 3.84, 24.464], [6.025, 4.935, 20.777], [5.744, 5.31, 23.07], [2.013, 0.086, 20.273], [7.492, 6.429, 23.36], [5.683, 5.935, 19.116], [5.648, 2.256, 13.487], [2.246, 9.088, 24.452], [0.496, 6.423, 23.357], [4.246, 7.352, 19.454], [6.696, 0.983, 18.273], [2.251, 7.835, 22.868], [7.485, 2.547, 24.832], [3.999, 7.796, 24.825], [9.243, 5.314, 23.077], [1.832, 8.71, 21.031], [3.992, 1.177, 23.352], [5.53, 10.176, 17.508], [0.746, 4.104, 21.529], [3.996, 8.762, 21.013], [7.773, 8.904, 20.792], [0.5, 7.794, 24.824], [4.317, 1.031, 21.093], [2.244, 5.308, 23.067], [9.243, 9.092, 24.457], [5.462, 3.37, 19.522], [0.506, 6.687, 21.265], [0.493, 10.235, 24.883], [9.143, 7.419, 20.627], [5.937, 9.661, 21.062], [7.414, 6.524, 16.785], [2.24, 0.06, 23.063], [0.491, 1.176, 23.357], [2.241, 3.839, 24.46], [8.831, 9.543, 18.4], [5.745, 7.838, 22.868], [5.65, 8.968, 19.188], [3.876, 8.135, 17.487], [7.787, 3.81, 20.487], [10.362, 9.107, 20.637], [3.098, 1.405, 19.787], [5.442, 0.688, 15.762], [6.08, 8.01, 12.6], [10.057, 10.127, 14.462], [2.966, 6.903, 16.425], [2.893, 7.677, 14.91], [7.764, 0.342, 13.984], [7.698, 2.814, 15.425], [6.511, 5.106, 14.515], [3.144, 5.589, 18.591], [8.524, 4.164, 17.697], [10.457, 1.292, 21.216], [1.664, 2.253, 16.729], [7.501, 4.863, 15.918], [6.669, 1.512, 14.675], [6.891, 9.016, 16.604], [2.189, 7.435, 19.655], [1.236, 6.522, 16.81], [4.483, 4.158, 14.085], [3.37, 2.896, 16.712], [8.381, 8.203, 17.25], [1.414, 1.578, 18.345], [0.345, 4.617, 19.164]]}, "structure_after_r2SCAN": {"cell_angstrom": [10.5, 10.5, 30.0], "elements": "O O O O O O Si O O O O Si O Si O O O O O O Si Si O O O Si O O Si Si O O Si O O O Si Si O O O Si O Si O Si O O O O O Si Si Si O O Si Si O Si O Si O Si O O O Si O O O Si O O O Hf O O O Hf Hf Hf O O O Hf Hf O O O O O O O O O O O Hf O O Hf O Hf O Hf O O Hf Hf O O Hf O O Hf Hf Hf O O O O O Hf Hf Hf O O O O O O Hf O O O Hf Hf O O Hf Hf O O O O O O W O O Na W O O O O O O O W W W O O O Na O W O O", "tags": "100011010110110101000100011010111101001101001011100110001101101100100010121122221211212212122221111112212112212121122112222121111212211211122212111111111111111111111111111", "positions_angstrom": [[0.167, 5.561, 12.426], [0.661, 9.747, 8.086], [6.392, 0.08, 5.822], [7.056, 6.276, 7.711], [9.264, 1.104, 11.669], [6.564, 4.444, 9.559], [3.548, 4.322, 8.333], [1.236, 0.324, 12.456], [1.014, 5.761, 5.464], [1.792, 9.183, 10.491], [6.041, 2.865, 16.886], [2.032, 4.522, 5.762], [4.01, 6.845, 11.534], [6.565, 9.401, 9.865], [0.21, 8.219, 5.968], [8.635, 2.11, 9.366], [8.786, 9.761, 6.811], [3.631, 5.376, 9.528], [6.623, 9.384, 8.236], [3.448, 2.837, 8.981], [7.683, 5.137, 8.642], [4.638, 8.305, 11.814], [4.848, 4.446, 7.364], [6.923, 8.059, 5.886], [3.56, 4.6, 5.111], [10.329, 6.045, 9.416], [5.008, 4.309, 11.61], [0.083, 6.417, 7.875], [1.559, 10.273, 9.33], [8.781, 2.547, 7.836], [7.481, 8.181, 10.46], [2.541, 4.645, 11.854], [1.866, 9.346, 12.106], [3.427, 9.141, 12.538], [0.452, 0.403, 5.708], [0.628, 2.913, 11.913], [10.4, 6.648, 6.265], [6.131, 1.59, 6.389], [0.678, 4.761, 9.965], [8.854, 7.501, 12.561], [1.228, 3.154, 5.314], [0.969, 4.445, 11.548], [7.602, 1.926, 6.948], [0.953, 1.858, 6.274], [0.078, 7.259, 10.457], [5.069, 4.354, 5.757], [8.77, 5.738, 9.652], [5.07, 9.083, 10.442], [7.317, 2.918, 11.493], [2.431, 1.623, 6.884], [10.278, 2.245, 7.329], [0.361, 1.362, 11.529], [8.003, 1.611, 10.77], [3.51, 1.493, 8.076], [5.62, 2.829, 5.437], [5.017, 1.381, 7.542], [7.377, 7.351, 11.875], [6.582, 4.338, 11.19], [8.871, 6.285, 5.778], [3.814, 5.317, 11.134], [0.826, 1.064, 9.998], [7.275, 6.494, 6.12], [7.152, 5.738, 11.773], [10.356, 7.12, 12.064], [2.263, 4.556, 7.374], [8.531, 4.134, 7.704], [7.035, 0.358, 10.431], [10.399, 9.663, 6.641], [6.222, 5.468, 5.365], [3.064, 0.186, 8.885], [0.861, 8.216, 12.747], [7.186, 9.444, 6.701], [7.111, -0.502, 21.198], [3.735, 8.886, 24.863], [9.073, 5.768, 18.526], [8.81, -1.144, 20.191], [8.971, 1.24, 22.861], [7.231, 6.446, 24.817], [7.237, 8.889, 24.865], [5.482, 2.487, 24.445], [4.201, 2.941, 17.597], [7.234, -0.171, 23.34], [0.348, 2.446, 16.313], [2.644, 1.926, 19.955], [3.732, 1.193, 24.812], [7.206, 1.825, 18.554], [3.737, 5.073, 23.339], [8.984, -1.291, 23.051], [9.355, 7.148, 15.948], [3.731, 3.636, 24.871], [9.099, 4.135, 15.292], [1.977, 1.233, 22.86], [0.237, 3.633, 24.875], [8.979, 6.487, 22.86], [5.486, -1.29, 23.048], [3.858, 4.213, 15.856], [8.833, 0.725, 19.248], [3.783, -0.247, 18.277], [1.767, 3.975, 20.265], [7.344, 5.008, 21.296], [3.787, 4.596, 21.103], [5.486, 7.738, 24.437], [5.48, 1.237, 22.857], [10.08, 4.195, 17.259], [7.232, 3.638, 24.875], [9.397, 1.804, 20.929], [1.01, -0.247, 15.518], [0.227, 1.191, 24.816], [8.981, 2.488, 24.45], [5.752, 3.828, 20.68], [5.486, 3.958, 23.055], [1.825, -1.274, 20.116], [7.234, 5.076, 23.345], [5.691, 5.134, 19.256], [5.684, 1.163, 13.152], [1.988, 7.735, 24.438], [0.238, 5.07, 23.343], [4.042, 6.224, 19.265], [6.564, -0.002, 18.052], [1.993, 6.482, 22.853], [7.226, 1.195, 24.818], [3.741, 6.444, 24.811], [8.985, 3.961, 23.063], [1.603, 7.373, 20.986], [3.734, -0.176, 23.338], [5.391, 9.209, 17.37], [0.422, 2.872, 21.269], [3.798, 7.424, 20.97], [7.505, 7.598, 20.634], [0.242, 6.441, 24.81], [4.086, -0.297, 21.038], [1.986, 3.955, 23.053], [8.985, 7.74, 24.443], [5.27, 2.39, 19.271], [0.309, 5.414, 21.23], [0.235, 8.882, 24.868], [8.922, 6.132, 20.622], [5.679, 8.4, 20.999], [7.25, 5.395, 16.679], [1.982, -1.293, 23.049], [0.233, -0.177, 23.342], [1.983, 2.487, 24.445], [8.704, 8.407, 18.331], [5.487, 6.486, 22.853], [5.304, 8.039, 19.064], [3.693, 6.903, 17.27], [7.533, 2.625, 20.417], [10.121, 7.821, 20.644], [2.864, 0.139, 19.749], [5.395, -0.358, 15.532], [6.048, 7.999, 12.607], [9.816, 9.004, 14.575], [2.883, 5.723, 16.112], [2.85, 6.499, 14.589], [7.792, -0.666, 13.843], [7.585, 1.781, 15.23], [6.484, 4.108, 14.289], [3.212, 4.361, 18.461], [8.441, 3.059, 17.556], [10.244, -0.028, 21.215], [1.375, 1.039, 16.639], [7.401, 3.792, 15.732], [6.616, 0.466, 14.446], [6.727, 7.905, 16.607], [1.992, 6.14, 19.574], [1.168, 5.355, 16.498], [4.509, 3.166, 13.68], [3.091, 1.638, 16.489], [8.208, 7.044, 17.221], [1.209, 0.468, 18.305], [0.558, 3.602, 18.779]]}, "run_times": ["melt and quench of 2 cells with the learned potential PET-MAD, 64 runs (171 atoms): 2,325 to 6,696 s each on 4 vCPUs (AMD EPYC, Intel Xeon).", "r²SCAN relaxation, 127 runs (171 atoms): 141 to 1,203 s each on 16 vCPUs (AMD EPYC, Intel Xeon).", "HSE06 single point, 4 runs (171 atoms): 728 to 1,085 s each on 16 vCPUs (AMD EPYC, Intel Xeon)."]}